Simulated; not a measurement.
{"formula": "W6Co6C", "space_group": "Fd-3m", "property": "magnetic moments under pressure", "method": {"name": "r²SCAN, from cells of slightly less and more volume with the shape and atoms relaxed, at 0 K", "program": "dft", "known_error": "In our tests of r²SCAN on three strongly magnetic metals, the net moment's fall with pressure was within 12% of the measured one in two of them, but three times too small in YFe₂, and in 29 crystals whose d ln m/d ln V was 1 or more, another meta-GGA found no magnetic order in half, and typically differed by a factor of two in the rest."}, "notes": ["The values leave out spin–orbit coupling.", "The remaining notes are on the crystal's structure and ground state.", "r²SCAN puts the magnetic metals Cr, Fe and Co too low in energy beside many of their compounds, so one that has been made can seem unstable, most of all where that element is among its competing phases.", "r²SCAN can give a metal moments that are too large, or that the real one lacks, and can choose the wrong order."], "structure": {"origin_choice": 2, "cell": {"a": 10.887}, "sites": [["W", "48f", 0.4278, 0.125, 0.125], ["Co", "16c", 0, 0, 0], ["Co", "32e", 0.2051, 0.2051, 0.2051], ["C", "8b", 0.375, 0.375, 0.375]], "relaxed_in": "r²SCAN", "starting_structure": "a calculated one from the Open Quantum Materials Database"}, "values": {"log_moment_slope_with_log_volume": 1.63, "hydrostatic_bulk_modulus_GPa": 292}, "ground_state": {"method": "r²SCAN", "program": "dft", "energy_above_hull_meV_per_atom": 40, "magnetic_order": "ferromagnetic"}, "notes_on_the_results": {"notes": ["With 2% less and more volume (steps of 0.02 in ln V), and the shape and atoms relaxed, in the same magnetic order, the pressure changes by +6.08 and −5.59 GPa, which is a bulk modulus of 292 GPa.", "The integral of the spin density's size, which is 0.88 μB per atom, changes by −3.42% when squeezed and by +3.12% when stretched, so d ln m/d ln V is 1.63. The net moment changes by −0.313 and +0.274 μB per formula unit."]}, "run_times": {"this_property": ["r²SCAN relaxation in a fixed cell, 3 runs (26 atoms, 7×7×7 k-mesh, spin-polarised, 3 steps): 42 to 55 s each on 16 vCPUs (AMD EPYC), summing to 2.4 min."]}}